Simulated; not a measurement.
{"formula": "Ba4AlAs4", "space_group": "P4_2/nmc", "property": "electric field gradients and quadrupole couplings", "method": {"name": "r²SCAN+rVV10", "program": "dft", "known_error": "In our tests on 74 crystals, 83 quadrupole couplings of various elements lay typically 10% from the measured ones, and within 25% four times in five, though small ones can be far off."}, "notes": ["The gradients are for atoms at rest. Vzz is the tensor's principal value of largest size. A coupling is the size of eQVzz/h, for the isotope's tabulated quadrupole moment Q (Stone, IAEA, INDC(NDS)-0833, 2021)."], "caution": "Some of these results are doubtful; see the notes after them.", "structure": {"origin_choice": 2, "cell": {"a": 9.389, "c": 6.835}, "sites": [["Ba", "8g", 0.25, 0.0188, 0.5635], ["Al", "2a", 0.75, 0.25, 0.75], ["As", "8g", 0.25, 0.5255, 0.0525]], "relaxed_in": "r²SCAN+rVV10", "starting_structure": "a calculated one from the Alexandria database"}, "values": {"sites": {"Ba": {"Vzz_1e21_V_per_m2": -4.6, "asymmetry": 0.97, "isotope": "137Ba", "quadrupole_coupling_size_MHz": 26.2, "highest_NQR_line_MHz": 15.0}, "Al": {"Vzz_1e21_V_per_m2": 0.33, "asymmetry": 0.0, "isotope": "27Al", "quadrupole_coupling_size_MHz": 1.16, "highest_NQR_line_MHz": 0.348}, "As": {"Vzz_1e21_V_per_m2": 6.38, "asymmetry": 0.55, "Vzz_axis": "towards a neighbouring Al", "isotope": "75As", "quadrupole_coupling_size_MHz": 48.0, "highest_NQR_line_MHz": 25.2}}}, "ground_state": {"method": "r²SCAN+rVV10", "program": "dft", "energy_above_hull_meV_per_atom": 72, "magnetic_order": "none"}, "notes_on_the_results": {"notes": ["By Löwdin's projections, As's p orbital along the axis of Vzz holds 1.21 electrons, and the two across it 1.36 each on average. These counts move charge from anions to cations, so they compare only between sites with like neighbours, and to about 0.03 electron. In our tests an imbalance of under 0.2 electron followed the gradient poorly.", "At Ba and Al, a coarser mesh of k-points may change the gradient by up to a quarter, or by 0.04 × 10²¹ V/m² where it is small.", "Where the asymmetry is near 1, Vzz's sign and axis say little."]}, "run_times": {"this_property": ["r²SCAN+rVV10 single point with electric field gradients, 2 runs (18 atoms): 20 s (144 k-points) and 32 s (300 k-points) on 16 vCPUs (Intel Xeon).", "r²SCAN+rVV10 single point (18 atoms, 144 k-points): 30 s on 16 vCPUs (Intel Xeon).", "Together these used 22 vCPU-minutes."]}}